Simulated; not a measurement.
{"material": "amorphous SiO₂/largely crystalline HfO₂ with an oxide layer of Th, at 3.6×10¹⁴ cations/cm²", "family": "thinner and thicker dipole layers between amorphous silica and largely crystalline hafnia", "design": {"dopant": "Th", "codopant": null, "share": 50, "cations": 4}, "added_cations_1e14_per_cm2": {"Th": 3.63}, "method": "Learned potentials made this structure. NEP89 quenched the two films, and PET-MAD relaxed them, and then, with every mass set to 25 u, melted the middle of the stack at 5000 K, held it at 3200 K for 4.5 ps, cooled it to 1400 K in 9 ps and then to 100 K, and relaxed it. r²SCAN at 500 eV (PAW, Γ point, dipole correction) then relaxed it for up to 12 steps, towards 0.12 eV/Å. Atoms tagged 0 stayed where the potentials put them, and those tagged 2 moved as one body. The undoped stacks' and crystalline oxides' values were calculated beforehand in the DFT code, with the same PAW files. A threshold shift is the vacuum step of a blank, which is the same stack with a layer of HfO₂, less this stack's. The blank's layer has as many cations as this one. What HSE06 adds to the blank is taken from a blank with eight. No cell was tested for whether bonds still join the silica to the hafnia.", "check_against_measurements": "At this dose the method failed its check. With La, Al and Y, mean shifts from the blank were 0.165 V off, where predicting no shift gives 0.166, though the three came out in the measured order. From the stack with no layer, which wasn't the check's zero, they were 0.05 V off. The measured values were interpolated or scaled from other doses, and the other elements and quantities are unchecked at this one. No measured shift was compared for Th.", "limits": "There is no silicon channel, gate metal or fixed charge, and the layer was put at the interface by hand. The potentials have no explicit long-range electrostatics. PET-MAD's energies favour large dipoles more than r²SCAN's do, so it probably exaggerates differences between layers. The slab's free faces can set its gap. The melt's height is fixed by an assumed volume for each oxide, which the added thickness mostly repeats.", "note": "This is one small glass. Its step scatters from glass to glass by 0.6 to 1.2 V, depending on the layer, so only the mean of many is a prediction. A state's shares are as the DFT code divides it among the atoms, and another division would give other shares.", "zero_of_the_shifts": "The blank only adds HfO₂ to HfO₂, which should shift nothing, yet its vacuum step lies 0.21 ± 0.05 V from that of the stack with no layer, for an unknown cause. So the zero of these shifts is unsure by about that much, and those from the blank were mostly more negative than the measured ones.", "threshold_shift_of_all_cells_V": {"mean": -0.391, "standard_error": 0.071, "cells": 128, "mean_from_the_stack_with_no_layer": -0.178}, "r2SCAN": {"vacuum_step_hafnia_less_silica_eV": -0.889, "slab_gap_eV": 3.863, "highest_filled_state_shares": {"O": 0.93, "Si": 0.01, "Hf": 0.03, "Th": 0.04}, "lowest_empty_state_shares": {"O": 0.39, "Si": 0.0, "Hf": 0.61, "Th": 0.0}, "threshold_shift_V": -0.507, "largest_force_left_eV_per_angstrom": 0.112, "dopants": {"Th": {"effective_coordination_number": 5.76, "oxygen_bond_angstrom": 2.351, "share_of_its_oxygens_on_Si": 0.65, "share_of_its_oxygens_on_Hf": 0.45}}, "Si_O_Si_bridges": 41, "oxygens_on_one_Si": 14, "O_O_bonds": 0}, "structure_from_the_learned_potentials": {"cell_angstrom": [10.5, 10.5, 28.0], "elements": "O Si Si Si O O O Si O O O Si Si O Si O Si Si Si O Si O O Si O O O Si Si O O O O O Si O O Si O O Si O O O O Si O O Si O O O O Si O Si O O O Si Si O O Si O O O O O O O O O O O O O O O Hf O O O Hf O O O Hf O O Hf O Hf O O O O Hf O O O Hf O O Hf O O Hf Hf Hf O O O Hf O Hf O O O O O Hf Hf Hf Hf O O O Hf Hf O O Hf O O O Hf Hf Hf O Hf O O O O O O O Th Th Th O Th O O O", "tags": "001111000001101110010001101001100011101001111100110101001111100011011110122121111112121212212111211222211221211221212212121221111222122211212221111111111111", "positions_angstrom": [[3.377, 3.662, 5.847], [4.443, 4.417, 6.831], [7.071, 6.469, 9.004], [5.236, 4.044, 9.589], [1.535, 3.973, 14.97], [10.121, 3.892, 9.742], [4.053, 10.207, 8.295], [3.452, 9.07, 7.292], [10.32, 10.194, 5.66], [0.429, 7.787, 6.943], [9.6, 4.135, 7.158], [3.318, 9.093, 12.439], [4.508, 10.421, 9.889], [0.727, 4.237, 5.203], [7.578, 4.988, 13.416], [5.412, 0.37, 15.321], [9.443, 8.447, 10.103], [1.226, 7.245, 8.292], [0.24, 4.218, 8.277], [8.673, 4.192, 19.055], [5.361, 7.169, 6.775], [0.87, 9.965, 8.115], [9.397, 2.346, 5.169], [6.687, 7.012, 15.398], [0.392, 1.471, 10.028], [4.699, 8.564, 6.388], [8.405, 1.237, 15.31], [9.644, 3.925, 5.571], [10.428, 0.563, 8.79], [3.998, 9.24, 10.938], [9.32, 9.945, 9.432], [4.219, 6.012, 6.708], [7.773, 5.666, 7.802], [6.551, 6.678, 5.783], [9.901, 2.561, 10.762], [6.077, 1.871, 11.869], [8.198, 7.424, 9.647], [0.819, 9.331, 6.615], [1.638, 0.76, 15.328], [2.749, 7.837, 8.13], [1.814, 3.294, 6.049], [5.248, 6.297, 15.44], [10.262, 3.134, 12.191], [8.402, 1.88, 10.587], [8.437, 5.344, 12.117], [1.506, 7.407, 14.068], [6.019, 4.172, 6.438], [0.948, 5.666, 8.388], [5.108, 9.292, 15.048], [2.351, 10.338, 12.788], [9.992, 1.498, 7.537], [9.637, 8.155, 11.639], [1.41, 1.772, 5.639], [4.458, 2.305, 11.671], [2.364, 9.515, 6.164], [7.235, 5.285, 6.293], [4.443, 9.055, 13.597], [3.858, 1.266, 10.567], [0.407, 7.744, 9.601], [6.822, 1.636, 10.398], [1.248, 10.378, 14.0], [4.112, 3.984, 8.355], [5.928, 7.349, 8.303], [10.37, 1.303, 5.955], [6.165, 5.368, 9.822], [1.164, 8.878, 14.656], [1.483, 3.366, 7.647], [6.543, 8.537, 14.906], [6.15, 0.202, 9.915], [6.245, 2.774, 9.39], [4.395, 3.779, 10.958], [8.346, 4.826, 5.176], [10.378, 1.707, 17.07], [3.382, 5.394, 21.013], [10.38, 0.143, 21.01], [8.569, 1.579, 19.044], [6.88, 7.922, 20.823], [5.186, 1.494, 19.207], [6.932, 4.527, 17.269], [3.438, 7.815, 18.616], [5.264, 6.681, 19.023], [1.494, 4.062, 18.66], [10.016, 9.712, 17.669], [10.382, 3.92, 22.399], [6.67, 1.772, 17.151], [8.63, 2.627, 22.77], [10.06, 4.201, 16.83], [1.631, 1.257, 21.292], [4.969, 3.946, 18.818], [5.13, 7.879, 22.778], [3.382, 3.919, 22.395], [4.379, 8.973, 16.474], [5.133, 1.256, 21.293], [2.349, 6.428, 15.032], [7.297, 7.078, 16.939], [1.48, 1.488, 19.118], [3.38, 2.668, 20.809], [8.534, 0.598, 17.192], [7.764, 6.169, 14.556], [1.635, 5.067, 22.829], [3.381, 0.141, 21.007], [8.631, 6.512, 21.31], [1.63, 2.626, 22.763], [8.234, 3.665, 14.177], [1.552, 5.12, 16.677], [8.631, 10.323, 22.826], [10.382, 5.396, 21.017], [6.721, 8.055, 18.727], [10.38, 9.176, 22.405], [1.439, 0.355, 17.312], [1.919, 9.093, 18.144], [5.131, 2.625, 22.765], [10.374, 2.672, 20.812], [8.687, 5.537, 17.535], [5.132, 5.066, 22.828], [0.12, 7.996, 18.639], [10.372, 7.923, 20.824], [8.628, 7.88, 22.785], [1.67, 6.886, 19.299], [6.88, 2.67, 20.81], [3.182, 3.866, 16.958], [8.63, 1.26, 21.295], [6.808, 3.034, 18.74], [5.133, 6.508, 21.306], [6.882, 3.919, 22.398], [7.13, 9.729, 17.674], [4.993, 9.22, 18.939], [0.007, 6.652, 17.187], [5.204, 0.23, 17.545], [3.381, 9.175, 22.402], [6.883, 5.395, 21.015], [1.632, 10.322, 22.824], [10.327, 2.988, 18.691], [5.13, 10.322, 22.824], [1.628, 7.88, 22.777], [8.633, 5.068, 22.831], [4.866, 5.031, 17.044], [3.252, 2.782, 18.668], [6.881, 9.174, 22.404], [5.059, 3.664, 15.497], [1.631, 6.509, 21.307], [6.882, 0.142, 21.01], [3.379, 7.92, 20.821], [8.648, 7.036, 19.095], [2.062, 5.058, 12.254], [3.959, 2.465, 13.173], [3.242, 6.288, 17.381], [6.037, 4.544, 13.199], [6.358, 2.315, 14.528], [10.268, 2.55, 14.585], [3.553, 4.744, 13.699], [0.16, 6.624, 13.706], [0.018, 5.925, 11.695], [3.354, 1.12, 17.437], [10.459, 0.634, 13.46], [2.436, 7.724, 12.678]]}, "structure_after_r2SCAN": {"cell_angstrom": [10.5, 10.5, 28.0], "elements": "O Si Si Si O O O Si O O O Si Si O Si O Si Si Si O Si O O Si O O O Si Si O O O O O Si O O Si O O Si O O O O Si O O Si O O O O Si O Si O O O Si Si O O Si O O O O O O O O O O O O O O O Hf O O O Hf O O O Hf O O Hf O Hf O O O O Hf O O O Hf O O Hf O O Hf Hf Hf O O O Hf O Hf O O O O O Hf Hf Hf Hf O O O Hf Hf O O Hf O O O Hf Hf Hf O Hf O O O O O O O Th Th Th O Th O O O", "tags": "001111000001101110010001101001100011101001111100110101001111100011011110122121111112121212212111211222211221211221212212121221111222122211212221111111111111", "positions_angstrom": [[3.377, 3.662, 5.847], [4.443, 4.417, 6.831], [7.075, 6.476, 9.006], [5.229, 4.068, 9.577], [1.434, 4.152, 14.796], [10.061, 3.882, 9.693], [4.053, 10.207, 8.295], [3.452, 9.07, 7.292], [10.32, 10.194, 5.66], [0.429, 7.787, 6.943], [9.6, 4.135, 7.158], [3.104, 9.189, 12.316], [4.476, 10.454, 9.875], [0.727, 4.237, 5.203], [7.453, 5.195, 13.206], [5.198, 0.593, 15.177], [9.422, 8.496, 10.083], [1.226, 7.245, 8.292], [0.24, 4.218, 8.277], [8.546, 4.513, 18.833], [5.361, 7.169, 6.775], [0.87, 9.965, 8.115], [9.397, 2.346, 5.169], [6.565, 7.298, 15.149], [0.366, 1.483, 10.035], [4.699, 8.564, 6.388], [8.272, 1.482, 15.13], [9.644, 3.925, 5.571], [10.428, 0.563, 8.79], [3.904, 9.282, 10.879], [9.291, 9.975, 9.388], [4.219, 6.012, 6.708], [7.773, 5.666, 7.802], [6.551, 6.678, 5.783], [9.854, 2.575, 10.735], [6.003, 1.937, 11.852], [8.203, 7.45, 9.614], [0.819, 9.331, 6.615], [1.454, 0.879, 15.096], [2.749, 7.837, 8.13], [1.814, 3.294, 6.049], [5.126, 6.593, 15.232], [10.197, 3.287, 12.106], [8.361, 1.891, 10.595], [8.306, 5.464, 11.882], [1.294, 7.53, 13.896], [6.019, 4.172, 6.438], [0.948, 5.666, 8.388], [4.914, 9.509, 14.92], [2.103, 10.431, 12.557], [9.992, 1.498, 7.537], [9.633, 8.242, 11.614], [1.41, 1.772, 5.639], [4.382, 2.361, 11.627], [2.364, 9.515, 6.164], [7.235, 5.285, 6.293], [4.146, 9.204, 13.544], [3.82, 1.311, 10.518], [0.375, 7.76, 9.57], [6.779, 1.66, 10.406], [1.0, 10.505, 13.774], [4.112, 3.984, 8.355], [5.928, 7.349, 8.303], [10.37, 1.303, 5.955], [6.156, 5.382, 9.81], [0.868, 9.002, 14.413], [1.483, 3.366, 7.647], [6.377, 8.828, 14.681], [6.115, 0.225, 9.932], [6.233, 2.797, 9.383], [4.341, 3.827, 10.911], [8.346, 4.826, 5.176], [10.256, 1.996, 16.848], [3.247, 5.739, 20.782], [10.246, 0.488, 20.778], [8.436, 1.897, 18.824], [6.746, 8.266, 20.591], [5.047, 1.82, 18.981], [6.814, 4.81, 17.022], [3.318, 8.133, 18.359], [5.141, 6.983, 18.768], [1.359, 4.367, 18.453], [9.885, 10.01, 17.473], [10.247, 4.265, 22.167], [6.531, 2.058, 16.94], [8.495, 2.971, 22.539], [9.927, 4.481, 16.606], [1.496, 1.602, 21.061], [4.849, 4.257, 18.599], [4.996, 8.224, 22.547], [3.247, 4.263, 22.164], [4.251, 9.17, 16.376], [4.998, 1.6, 21.061], [2.228, 6.635, 14.86], [7.195, 7.373, 16.681], [1.348, 1.802, 18.9], [3.245, 3.012, 20.578], [8.413, 0.868, 17.012], [7.604, 6.463, 14.256], [1.5, 5.411, 22.598], [3.246, 0.485, 20.775], [8.496, 6.857, 21.078], [1.496, 2.971, 22.532], [8.13, 3.928, 14.04], [1.417, 5.387, 16.457], [8.497, 10.668, 22.595], [10.247, 5.741, 20.786], [6.597, 8.344, 18.493], [10.246, 9.52, 22.174], [1.311, 0.641, 17.103], [1.777, 9.382, 17.898], [4.997, 2.97, 22.533], [10.239, 3.016, 20.58], [8.565, 5.831, 17.3], [4.997, 5.41, 22.597], [-0.009, 8.284, 18.408], [10.238, 8.268, 20.592], [8.494, 8.225, 22.553], [1.544, 7.209, 19.072], [6.745, 3.014, 20.579], [3.055, 4.165, 16.759], [8.496, 1.604, 21.064], [6.683, 3.356, 18.507], [4.999, 6.852, 21.075], [6.748, 4.263, 22.166], [6.996, 10.021, 17.465], [4.883, 9.529, 18.779], [-0.118, 6.936, 16.97], [5.062, 0.509, 17.377], [3.247, 9.519, 22.17], [6.749, 5.739, 20.783], [1.498, 10.666, 22.592], [10.199, 3.298, 18.464], [4.996, 10.666, 22.593], [1.494, 8.224, 22.545], [8.498, 5.412, 22.599], [4.732, 5.347, 16.839], [3.125, 3.088, 18.441], [6.747, 9.518, 22.173], [4.9, 3.963, 15.299], [1.497, 6.854, 21.075], [6.748, 0.486, 20.778], [3.244, 8.264, 20.59], [8.512, 7.339, 18.868], [1.968, 5.131, 12.014], [3.842, 2.57, 13.1], [3.1, 6.568, 17.188], [5.921, 4.726, 13.011], [6.253, 2.555, 14.463], [10.155, 2.766, 14.426], [3.435, 4.882, 13.525], [0.026, 6.606, 13.592], [-0.056, 5.941, 11.546], [3.213, 1.411, 17.218], [10.247, 0.823, 13.252], [2.227, 7.817, 12.507]]}, "run_times": ["melt and quench of 2 cells with the learned potential PET-MAD, 64 runs (156 atoms): 2,173 to 4,870 s each on 4 vCPUs (AMD EPYC, Intel Xeon).", "r²SCAN relaxation, 128 runs (156 atoms): 116 to 802 s each on 16 vCPUs (AMD EPYC, Intel Xeon).", "HSE06 single point, 4 runs (156 atoms): 356 to 681 s each on 16 vCPUs (AMD EPYC, Intel Xeon)."]}